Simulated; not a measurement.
{"formula": "AgScP2O7", "space_group": "P2_1/c", "property": "relaxed structure and formation energy", "method": {"name": "r²SCAN", "program": "dft", "known_error": "On oxides and halides in our tests, it missed measured formation enthalpies by 0.07 eV per atom and volumes by 1% on average. Its competing phases and elements may have used any of our builds. Put on one zero, their energies agreed within 0.13 meV per atom in nine of ten, but about one magnetic run in fifty ended in another state."}, "notes": ["A learned potential took the relaxation's first steps, and DFT finished it. No distortion of lower symmetry was looked for, except any that an order of spins or orbitals brings, so the crystal may be unstable against one.", "The hull is built from a list of measured and predicted phases of these elements, in the same method. Most of those were relaxed by a learned potential and then loosely by DFT, which in a few left the potential's cell as it was.", "In our tests the cohesive energies of 22 transition metals missed by 0.4 eV per atom on average, and a compound carries its elements' errors in proportion.", "A label such as P1 counts that element's sites, in the structure's order.", "Our list of phases has no other structure of this formula, so none was compared.", "r²SCAN puts Cu's and Ag's filled d levels too high, so such a compound's gap is typically 0.8 to 1.5 eV too narrow, and can close."], "values": {"formation_energy_eV_per_atom": -2.524, "energy_above_hull_meV_per_atom": 0, "cohesive_energy_eV_per_atom": 5.57, "band_gap_eV": 3.9, "gap_is_direct": false, "least_direct_gap_eV": 3.91, "density_g_per_cm3": 3.87, "volume_Å3_per_atom": 12.75, "magnetic_order": "none", "dimensions_of_bonding": 3, "is_polar": false, "nearest_neighbours_Å": {"P–O": 1.5, "Sc–O": 2.02, "Ag–O": 2.38}, "neighbours": {"Ag": "7 O at 2.38 to 2.98 Å [1 more O at 3.13 Å]", "Sc": "6 O at 2.02 to 2.14 Å [ScO₆ octahedron, angles 84 to 97°]", "P1 and P2": "4 O at 1.50 to 1.61 Å", "O1 and O3": "1 P at 1.51 to 1.52 Å, 1 Sc at 2.07 to 2.13 Å (P–O–Sc 129 to 146°) and 1 Ag at 2.50 to 2.78 Å", "O2": "1 P at 1.53 Å, 1 Sc at 2.14 Å (P–O–Sc 129°) and 2 Ag at 2.48 and 2.98 Å", "O4": "1 P at 1.50 Å and 1 Sc at 2.02 Å (P–O–Sc 160°)", "O5": "1 P at 1.51 Å, 1 Sc at 2.08 Å (P–O–Sc 137°) and 1 Ag at 2.80 Å", "O6": "2 P at 1.61 Å (135° apart) and 1 Ag at 2.81 Å", "O7": "1 P at 1.53 Å, 1 Sc at 2.13 Å and 1 Ag at 2.38 Å"}, "shortest_distances_of_other_pairs_Å": {"Ag–P": 3.14, "Ag–Sc": 3.61, "Ag–Ag": 3.86}, "lowest_mixture_of_other_formulas": [{"formula": "ScP3O9", "space_group": "I-43d", "share_of_atoms": 0.394, "formation_energy_eV_per_atom": -2.686, "structure_is_from": "the Materials Project"}, {"formula": "ScPO4", "space_group": "I4_1/amd", "share_of_atoms": 0.364, "formation_energy_eV_per_atom": -3.164, "structure_is_from": "the Materials Project"}, {"formula": "Ag3PO4", "space_group": "C2/c", "share_of_atoms": 0.242, "formation_energy_eV_per_atom": -1.234, "structure_is_by_analogy": true}], "energy_above_that_mixture_meV_per_atom": -16}, "structure": {"cell": {"a": 7.446, "b": 8.224, "c": 9.851, "beta": 111.59}, "sites": [["Ag", "4e", 0.2043, 0.0249, 0.1886], ["Sc", "4e", 0.2405, 0.0081, 0.7462], ["P", "4e", 0.1772, 0.7108, 0.9515], ["P", "4e", 0.4231, 0.2462, 0.0409], ["O", "4e", 0.0421, 0.5881, 0.8491], ["O", "4e", 0.1372, 0.6148, 0.3945], ["O", "4e", 0.1918, 0.6994, 0.1085], ["O", "4e", 0.3161, 0.1354, 0.6001], ["O", "4e", 0.3164, 0.2113, 0.8805], ["O", "4e", 0.3815, 0.6592, 0.9428], ["O", "4e", 0.482, 0.0923, 0.1344]], "relaxed_in": "r²SCAN", "before_relaxation": {"source": "a guess, made by putting other elements into another crystal's structure, and relaxing or resizing it with learned potentials", "space_group": "P2_1/c", "cell": {"a": 7.48, "b": 8.295, "c": 9.868, "beta": 111.67}, "sites": [["Ag", "4e", 0.2087, 0.0274, 0.193], ["Sc", "4e", 0.2398, 0.0083, 0.7465], ["P", "4e", 0.1767, 0.7102, 0.9502], ["P", "4e", 0.4252, 0.2455, 0.0436], ["O", "4e", 0.0417, 0.5887, 0.8471], ["O", "4e", 0.137, 0.6165, 0.3941], ["O", "4e", 0.1911, 0.6966, 0.1067], ["O", "4e", 0.3176, 0.1378, 0.6027], ["O", "4e", 0.3196, 0.209, 0.8837], ["O", "4e", 0.3804, 0.6593, 0.9404], ["O", "4e", 0.4849, 0.0931, 0.1375]]}}, "notes_on_the_results": {"notes": ["Through its 7 O, Ag shares edges with 1 Ag, 1 Sc and 2 P, and corners with 4 Sc and 4 P. Through its 6 O, Sc shares an edge with 1 Ag, and corners with 4 Ag and 6 P. Through its 4 O, P1 shares edges with 2 Ag, and corners with 1 Ag, 3 Sc and 1 P (P–O–P 135°). Through its 4 O, P2 shares corners with 3 Ag, 3 Sc and 1 P (P–O–P 135°).", "The formation energy is relative to fcc Ag, hcp Sc (ferromagnetic in r²SCAN, unlike the real metal; the moments lower that metal by about 40 meV per Sc atom), black P (measured enthalpies usually start from red P or else from white P, which lies higher) and O₂ molecules.", "The Ag₃PO₄ in the mixture lies 12 meV per atom below a measured form, which is in space group P-43n (COD 1007043).", "The relaxed crystal is itself among the listed phases, one built by analogy with a form of AgInP₂O₇.", "No moments survive from a start with parallel spins.", "The band gap is indirect, from a point near k = (0.49, 0.33, 0.04) to Γ. The least direct gap lies at Γ. Here k is in the reciprocal axes of the conventional cell."]}, "run_times": {"relaxation_and_ground_state": ["The learned potential PET-MAD, first guess at the structure, which DFT may not use (44 atoms): 16 s on 4 vCPUs (AMD EPYC).", "r²SCAN single point, 2 runs (44 atoms): 17 s (3×3×3 k-mesh, spin-polarised) and 20 s (72 k-points) on 16 vCPUs (AMD EPYC).", "r²SCAN relaxation (44 atoms, 3×3×3 k-mesh, 7 steps): 21 s on 16 vCPUs (AMD EPYC).", "r²SCAN single point with band energies, 2 runs (44 atoms, 3×3×3 k-mesh): 20 s (bands at 29 k-points) and 30 s (bands at 88 k-points) on 16 vCPUs (AMD EPYC).", "Together these used 30 vCPU-minutes."]}}